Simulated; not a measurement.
{"formula": "Co3Al2Si3O12", "space_group": "Ia-3d", "property": "the elastic constants, and the bulk, shear and Young's moduli, in HSE06+D3", "method": {"name": "small strains in HSE06, starting from the crystal as relaxed in HSE06+D3", "program": "dft", "run_in": "HSE06+D3", "as_run": ["The DFT code strained the relaxed crystal in HSE06+D3. Its stresses aren't corrected for its coarse k-mesh, since we make no such correction for a magnetic insulator."], "by_quantity": ["bulk modulus, elastic constant C₁₁, elastic constant C₁₂, elastic constant C₁₃, elastic constant C₃₃, elastic constant C₄₄, elastic constant C₆₆, isotropic Poisson's ratio, isotropic shear modulus, isotropic Young's modulus: HSE06+D3; near a switch in D3"], "in_general": "The crystal is relaxed in HSE06, with D3 dispersion if its ground state is in HSE06+D3 or has layers, chains or molecules, and strained slightly along each independent direction, in its magnetic order. Each cell's atoms are relaxed on a coarse k-mesh, and r²SCAN's change of stress on a fine one corrects for that, except in magnetic, correlated or nearly gapless insulators. The moduli are Hill's means at 0 K. The DFT code relaxes the crystal and each strained cell's atoms, and gives the stresses. Our own scripts combine them and fit the constants."}, "notes": ["The DFT code strained the relaxed crystal in HSE06+D3. Its stresses aren't corrected for its coarse k-mesh, since we make no such correction for a magnetic insulator."], "caution": "Some of these results are doubtful; see the notes after them.", "values": {"bulk_modulus_in_HSE06+D3_in_GPa": "193 (near a switch in D3)", "shear_modulus_in_HSE06+D3_in_GPa": "98 (near a switch in D3)", "Young's_modulus_in_HSE06+D3_in_GPa": "252 (near a switch in D3)"}, "structure": {"cell": {"a": 11.366}, "sites": [["Co", "24c", 0.125, 0, 0.25], ["Al", "16a", 0, 0, 0], ["Si", "24d", 0.375, 0, 0.25], ["O", "96h", 0.0337, 0.0522, 0.6528]], "relaxed_in": "HSE06+D3", "starting_structure": "a measured one from the Crystallography Open Database"}, "notes_on_the_results": {"notes": ["Elastic constants in GPa (atoms relaxed under strains of about 1%): C₁₁ = 328, C₁₂ = 126, C₄₄ = 96.4.", "A polycrystal, by Hill's mean: bulk modulus 193 GPa, shear modulus 98.3 GPa, Young's modulus 252 GPa, Poisson's ratio 0.28."], "on_the_method": {"caveats": ["D3's coefficients change steeply with this crystal's size, which may have given it a false cell, energy, modulus or magnetic order."]}}, "run_times": {"this_calculation": ["HSE06+D3 relaxation in a fixed cell for the elastic constants, 3 runs (80 atoms, 2 k-points, spin-polarised): from 85 s (3 steps) to 2.7 min (6 steps) on 16 vCPUs (Intel Xeon), summing to 6.5 min."]}}